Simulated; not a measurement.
{"formula": "BaIn2Se4", "space_group": "Fddd", "property": "point defect", "of": {"defect": "Ba vacancy", "site": ["Ba", "8b", 0.125, 0.125, 0.625]}, "method": {"name": "HSE06 supercell at one k-point, with the atoms held where r²SCAN+rVV10 left them after a search in PBEsol, and corrected for its size", "program": "VASP 6.6.1, with our DFT code for the band gap and the permittivities, and pydefect 0.10.1 for the correction", "known_error": "This sort of defect wasn't checked systematically, but donors' levels deeper than 0.1 eV were 0.3 eV from measured ones on average, and anion vacancies' 0.5 eV; it binds localised holes less deeply than our study in r²SCAN, by up to 2 eV in the widest gaps."}, "notes": ["Charges from +4 to −2 were calculated, in a supercell of 56 atoms whose images lie 13.2 Å apart. There, at one mean-value k-point, away from Γ, VASP relaxed 40 defect structures with PBEsol, and then, with r²SCAN+rVV10, the best at each charge that the defect held. A relaxation stops, often at its first step in the second functional, once it is predicted to gain under 4 meV more in the first or 8 meV in the second, and that gain is counted. One that runs out of steps may have up to 50 meV left. The size correction (after Kumagai and Oba) uses a static permittivity of 8.0 to 10.6 by axis. Of three sites it is on the one that is lowest at a charge of −2, by 0.02 and 0.07 eV in PBEsol. Its other charges were started only there, and on another site its levels may differ.", "VASP then ran HSE06 on six of the defect's structures and on the perfect cell, with the atoms held. Those are the states that were stable in r²SCAN or might become so, and the hybrid hasn't tested any other charge. The valence-band top is the perfect cell's highest level, moved by r²SCAN's step from its k-point to the true top, and the gap of 2.7 eV is HSE06's by our DFT code.", "The remaining notes are on the crystal's structure and ground state.", "The gap in r²SCAN+rVV10 is typically 20 to 30% too narrow, by our tests."], "caution": "Some of these results are doubtful; see the notes after them.", "values": {"host_band_gap_eV": 2.67, "stable_charges": [2, 0, -2], "transition_levels": [{"charges": "+2/0", "above_valence_band_eV": 0.74, "below_conduction_band_eV": 1.93}, {"charges": "0/-2", "above_valence_band_eV": 0.98, "below_conduction_band_eV": 1.69}]}, "structure": {"origin_choice": 2, "cell": {"a": 13.639, "b": 22.529, "c": 22.768}, "sites": [["Ba", "8a", 0.125, 0.125, 0.125], ["Ba", "8b", 0.125, 0.125, 0.625], ["Ba", "16g", 0.125, 0.125, 0.3726], ["In", "32h", 0.0868, 0.3043, 0.2498], ["In", "32h", 0.1245, 0.2613, 0.7507], ["Se", "32h", 0.001, 0.25, 0.3372], ["Se", "32h", 0.0014, 0.2504, 0.6633], ["Se", "32h", 0.0043, 0.0927, 0.2488], ["Se", "32h", 0.0166, 0.0853, 0.7512]], "relaxed_in": "r²SCAN+rVV10", "starting_structure": "a calculated one from the Materials Project"}, "ground_state": {"method": "r²SCAN+rVV10", "program": "our DFT code", "energy_above_hull_meV_per_atom": 0, "magnetic_order": "none"}, "notes_on_the_results": {"notes": ["As the Fermi level rises through the gap, the defect's charge goes from +2 to 0, then −2. (+2/0) lies 0.74 eV above the valence-band top and 1.93 eV below the conduction-band bottom. It takes more than one electron at once (negative U), and there the charge +1 lies 0.75 eV higher. (0/−2) lies 0.98 eV above the valence-band top and 1.69 eV below the conduction-band bottom. It takes more than one electron at once (negative U), and there the charge −1 lies 0.35 eV higher.", "Counting from the valence-band top, the study from r²SCAN+rVV10's energies, in the same gap, has (+2/0) at 0.66 eV; (0/−1) unsettled at 0.75 eV; (−1/−2) at 0.96 eV. That study's energy at a charge of −1 isn't plain r²SCAN's, whose self-interaction tends to spread a carrier. The trapped hole's energy is taken from its orbital, as calculated in the same structure without that carrier.", "At a charge of −2, its 8 nearest Se (at first 3.35 to 3.40 Å away) move about 0.05 Å inwards. At a charge of 0, one Se atom nearby moves 1.8 Å, and then has 1 Se at 2.42 Å and 2 In at 2.72 to 2.88 Å. At a charge of +2, one Se atom nearby moves 4.5 Å, into the empty site, and then has 3 Se at 2.47 to 2.81 Å.", "With self-interaction taken out, the study in r²SCAN traps a hole 0.96 eV from the valence-band top, at a charge of −1. Methods can differ by half an eV or more on such a carrier, even on one structure.", "At a charge of +2 and 0 at least one starting structure didn't settle, or rearranged the whole cell, and is left out. At a charge of 0 or above, the vacancy's holes can bond the anions around it in many ways. So further starting structures brought those anions together, or moved one towards the empty site. The most promising new structures, if any, were also relaxed in r²SCAN+rVV10, and count where it finds them clearly lower. A still lower one isn't ruled out.", "At a charge of +2 it has in effect become Se on Ba's site beside a vacancy of Se. No barrier to that change was calculated, so a plain vacancy may persist, with other levels. Only the nearest neighbours are listed, so longer bonds may be left out.", "HSE06 often makes so wide a gap too narrow, by a few tenths of an eV or, in the widest, by over 2 eV, so levels may lie further from one edge or both than is given, and one just inside the true gap may be missed."]}, "run_times": {"this_property": ["Our DFT code, r²SCAN single point, 2 runs (56 atoms): 13 s (9 k-points) and 30 s (3×3×3 k-mesh) on 16 vCPUs (AMD EPYC).", "Our DFT code, r²SCAN single point with band energies, 3 runs (56 atoms): from 22 s (9 k-points, bands at 4 k-points) to 35 s (3×3×3 k-mesh, bands at 4 k-points) on 16 vCPUs (AMD EPYC), summing to 90 s.", "Our DFT code, HSE06 single point (56 atoms, 3 k-points): 6.6 min on 32 vCPUs (AMD EPYC).", "Our DFT code, r²SCAN DFPT Γ-point phonons, permittivity and Born charges with their ground state (56 atoms, 2×2×2 k-mesh, further k-points of its own for the field's response): 9.4 min on 16 vCPUs (AMD EPYC).", "pydefect, finite-size charge corrections, 50 runs: 1 to 3 s each on 4 vCPUs, summing to 1.8 min.", "Its runs, timed or not, include those on the perfect crystal, and the semilocal search for the defect's structures."]}}